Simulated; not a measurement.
{"material": "P4₂/mnm TiO₂(100) on Pnma GeSe(100)", "family": "junctions of semiconductors and insulators", "design": {"substrate": "GeSe", "film": "TiO2", "fit": 1}, "method": "One abrupt interface between two stoichiometric slabs in vacuum, at 0 K, with the film strained to the substrate. Indices are on the axes of each space group's standard setting. Each crystal was relaxed beforehand in r²SCAN+rVV10 in VASP. The learned potential PET-MAD ranked its faces and endings, and with D3 chose the arrangement, and but for magnetic metals and some other magnets set the film's thinning and inner displacements and each slab's far face, which DFT holds as they are. r²SCAN+rVV10 in our DFT code (PAW, 480 eV, dipole correction) relaxed up to 6 Å on each side of the interface, and the same atoms of each slab alone, for up to three pairs of endings. The values are those of the pair with the highest work of separation less the cost of its two cuts, which is the potential's less what the bare slabs gain in DFT. Band edges are those of the unstrained bulk crystals in HSE06, plus any spin–orbit shift from r²SCAN in VASP, lined up by the atoms' potentials in each slab's middle, and followed to the interface along any field there.", "check_against_measurements": {"summary": "The valence offsets were compared with published measurements on 103 pairs, whatever face was measured, and the conduction offsets on 40, many of them derived from measured gaps. They were 0.91 and 0.93 eV off (root mean square). Half of the valence offsets were within 0.38 eV, but 19 missed by over 1 eV, and the worst by 3.9 eV. Sorted afterwards, those with a face that is said to be made neutral by a partly filled plane, or with a warning of a field, did no better than predicting no change, and those with a gap of over 6 eV were about 1.2 eV off. The work and the dipole are unchecked. About a fifth of the library was added after this comparison: most of its magnets, ordered alloys and semimetals, every crystal of over 24 atoms, and those with Pr, Nd or a noble gas.", "properties": {"valence offset": {"bar": "missed, with a mean error in a change of 0.92 eV, against a bar of 0.35 and 1.76 for predicting no change", "least_change_taken_as_resolved": "0.95 eV"}, "conduction offset": {"bar": "missed, with a mean error in a change of 0.70 eV, against a bar of 0.35 and 1.42 for predicting no change", "least_change_taken_as_resolved": "0.95 eV"}}}, "warnings": ["Nothing tests how far the two crystals would react in time, or whether this interface could be grown. Other faces, endings or oxygen contents can give very different values."], "caution": "Some of these results are doubtful; see the notes after them.", "substrate": {"formula": "GeSe", "space_group": "Pnma", "lattice_lengths_A": [10.904, 3.785, 4.571], "face": "(100)", "cells_in_the_ending": 1, "outer_planes_before_relaxing": "GeSe, GeSe at 2.6 Å", "on_the_relaxed_bare_face": "each element's outermost atom lies at a depth of 0.0 Å for Ge and 0.2 Å for Se", "hse06_gap_eV": 1.33, "r2scan_rvv10_gap_without_spin_orbit_coupling_eV": 1.04, "spin_orbit_coupling_included": true, "bare_ionisation_energy_eV": 4.96, "bare_electron_affinity_eV": 3.63}, "film": {"formula": "TiO2", "space_group": "P4_2/mnm", "lattice_lengths_A": [4.587, 4.587, 2.957], "face": "(100)", "cells_in_the_ending": 1, "outer_planes_before_relaxing": "O, Ti at 0.9 Å, O at 1.8 Å, O at 2.3 Å", "on_the_relaxed_bare_face": "each element's outermost atom lies at a depth of 0.0 Å for O and 1.0 Å for Ti", "note": "The lattice lengths are the unstrained crystal's, and the bare levels the strained film's.", "hse06_gap_eV": 3.37, "r2scan_rvv10_gap_without_spin_orbit_coupling_eV": 2.21, "spin_orbit_coupling_included": false, "bare_ionisation_energy_eV": 8.49, "bare_electron_affinity_eV": 5.12}, "fit": "4 cells of TiO₂(100) on 3 of GeSe(100), with [010] along [001], in 51.9 Å² and 156 atoms; the film is strained by −0.4% and −4.0% in the plane and +2.5% along its normal", "values": {"valence_offset_eV": -2.74, "conduction_offset_eV": -0.7, "work_of_separation_J_per_m2": 0.31, "shortest_distance_across_A": 2.8, "interface_dipole_eV": 0.78, "alignment": "staggered (type II), with the lower conduction edge in TiO₂ and the higher valence edge in GeSe"}, "standard_errors": {"valence_offset_eV": 0.2, "conduction_offset_eV": 0.2, "interface_dipole_eV": 0.2}, "definitions": {"valence_offset_eV": "The film's valence edge less the substrate's.", "conduction_offset_eV": "The film's conduction edge less the substrate's.", "work_of_separation_J_per_m2": "The energy to part the interface into two relaxed slabs, with the film still strained.", "shortest_distance_across_A": "The shortest distance between an atom of the substrate and one of the film.", "interface_dipole_eV": "How far joining raises the film's levels against the substrate's, from where a common vacuum level puts them.", "standard_errors": "Rough allowances for tied endings, a field in a slab, charge in r²SCAN's bands or a semimetal's gap on the k-mesh. They aren't statistical, and leave out the method's own error."}, "search": ["the learned potential PET-MAD, with D3's dispersion, relaxed 32 placings, and has a work of separation of 0.45 J/m² for this one", "GeSe ends, before relaxing and in one cell of its face, in GeSe, GeSe at 2.6 Å", "TiO₂ ends, before relaxing and in one cell of its face, in O, Ti at 0.9 Å, O at 1.8 Å, O at 2.3 Å"], "other_endings": [], "bonding": "shortest distance across 2.80 Å (O–Ge, the film's atom first); contacts within 1.17 times their covalent radii and 0.7 Å of both atoms' shortest: none", "structure": {"cell_A": [[0.0, 4.571, 0.0], [-11.356, 0.0, 0.0], [0.0, 0.0, 60.48]], "symbols": "Ge Se Se Ge Ge Se Se Ge Ge Se Se Ge Ge Se Se Ge Ge Se Se Ge Ge Se Se Ge Ge Se Se Ge Ge Se Se Ge Ge Se Se Ge Ge Se Se Ge Ge Se Se Ge Ge Se Se Ge Ge Se Se Ge Ge Se Se Ge Ge Se Se Ge O Ti O O Ti O O Ti O O Ti O O Ti O O Ti O O Ti O O Ti O O Ti O O Ti O O Ti O O Ti O O Ti O O Ti O O Ti O O Ti O O Ti O O Ti O O Ti O O Ti O O Ti O O Ti O O Ti O O Ti O O Ti O O Ti O O Ti O O Ti O O Ti O O Ti O O Ti O O Ti O", "substrate_atoms": 60, "positions_from_the_learned_potential_A": [[-4.74, 2.82, 7.37], [-6.63, 4.54, 7.58], [-4.73, 2.26, 9.84], [-6.63, 0.55, 10.05], [-4.73, 4.04, 12.88], [-6.62, 2.34, 13.15], [-4.73, 0.05, 15.38], [-6.62, 1.75, 15.65], [-4.73, 2.82, 18.33], [-6.62, 4.52, 18.6], [-4.73, 2.23, 20.83], [-6.62, 0.53, 21.1], [-4.73, 4.04, 23.79], [-6.62, 2.34, 24.05], [-4.73, 0.05, 26.28], [-6.62, 1.75, 26.55], [-4.77, 2.91, 29.42], [-6.65, 0.06, 29.56], [-4.76, 2.36, 31.9], [-6.65, 0.62, 32.1], [-0.95, 2.82, 7.37], [-2.84, 4.54, 7.58], [-0.95, 2.26, 9.84], [-2.84, 0.55, 10.05], [-0.95, 4.04, 12.88], [-2.84, 2.34, 13.15], [-0.95, 0.05, 15.38], [-2.84, 1.75, 15.65], [-0.95, 2.82, 18.33], [-2.84, 4.52, 18.6], [-0.95, 2.23, 20.83], [-2.84, 0.53, 21.1], [-0.95, 4.04, 23.79], [-2.84, 2.34, 24.05], [-0.95, 0.05, 26.28], [-2.84, 1.75, 26.55], [-0.97, 2.91, 29.41], [-2.87, 0.06, 29.57], [-0.97, 2.38, 31.88], [-2.86, 0.63, 32.08], [-8.52, 2.82, 7.37], [-10.41, 4.54, 7.58], [-8.52, 2.26, 9.84], [-10.41, 0.55, 10.05], [-8.52, 4.04, 12.88], [-10.41, 2.34, 13.15], [-8.52, 0.05, 15.38], [-10.41, 1.75, 15.65], [-8.52, 2.82, 18.33], [-10.41, 4.52, 18.6], [-8.52, 2.23, 20.83], [-10.41, 0.53, 21.1], [-8.52, 4.04, 23.79], [-10.41, 2.34, 24.05], [-8.52, 0.05, 26.28], [-10.41, 1.75, 26.55], [-8.54, 2.91, 29.42], [-10.43, 0.06, 29.56], [-8.54, 2.35, 31.9], [-10.44, 0.62, 32.08], [-8.24, 3.49, 53.11], [-9.66, 4.01, 52.1], [-8.24, 0.65, 51.35], [-9.66, 2.82, 50.68], [-8.24, 1.76, 49.84], [-9.66, 0.9, 48.94], [-8.24, 3.18, 48.36], [-9.66, 4.07, 47.46], [-8.24, 0.43, 46.56], [-9.66, 2.71, 46.01], [-8.24, 1.78, 45.11], [-9.66, 0.86, 44.21], [-8.24, 3.14, 43.65], [-9.66, 4.07, 42.76], [-8.24, 0.43, 41.86], [-9.66, 2.71, 41.3], [-8.24, 1.78, 40.4], [-9.66, 0.9, 39.48], [-8.24, 3.19, 38.9], [-9.66, 4.07, 38.04], [-8.24, 0.55, 37.15], [-9.66, 2.95, 36.5], [-8.24, 1.76, 35.76], [-9.67, 1.23, 34.72], [-11.08, 3.49, 53.11], [-1.14, 4.01, 52.1], [-11.08, 0.65, 51.35], [-1.14, 2.82, 50.68], [-11.08, 1.76, 49.84], [-1.14, 0.9, 48.94], [-11.08, 3.18, 48.36], [-1.14, 4.07, 47.46], [-11.08, 0.43, 46.56], [-1.14, 2.71, 46.01], [-11.08, 1.78, 45.11], [-1.14, 0.86, 44.21], [-11.08, 3.14, 43.65], [-1.14, 4.07, 42.76], [-11.08, 0.43, 41.86], [-1.14, 2.71, 41.3], [-11.08, 1.78, 40.4], [-1.14, 0.9, 39.48], [-11.07, 3.18, 38.9], [-1.14, 4.06, 38.05], [-11.08, 0.55, 37.17], [-1.14, 2.94, 36.5], [-11.08, 1.74, 35.78], [-1.14, 1.18, 34.75], [-2.56, 3.49, 53.11], [-3.98, 4.01, 52.1], [-2.56, 0.65, 51.35], [-3.98, 2.82, 50.68], [-2.57, 1.76, 49.84], [-3.98, 0.9, 48.94], [-2.56, 3.18, 48.36], [-3.98, 4.07, 47.46], [-2.56, 0.43, 46.56], [-3.98, 2.71, 46.01], [-2.56, 1.78, 45.11], [-3.98, 0.86, 44.21], [-2.56, 3.14, 43.65], [-3.98, 4.07, 42.76], [-2.56, 0.43, 41.86], [-3.98, 2.71, 41.3], [-2.56, 1.78, 40.4], [-3.98, 0.9, 39.48], [-2.56, 3.18, 38.9], [-3.99, 4.07, 38.04], [-2.56, 0.55, 37.17], [-3.98, 2.94, 36.5], [-2.55, 1.74, 35.79], [-3.97, 1.21, 34.73], [-5.4, 3.49, 53.11], [-6.82, 4.01, 52.1], [-5.4, 0.65, 51.35], [-6.82, 2.82, 50.68], [-5.4, 1.76, 49.84], [-6.82, 0.9, 48.94], [-5.4, 3.18, 48.36], [-6.82, 4.07, 47.46], [-5.4, 0.43, 46.56], [-6.82, 2.71, 46.01], [-5.4, 1.78, 45.11], [-6.82, 0.86, 44.21], [-5.4, 3.14, 43.65], [-6.82, 4.07, 42.76], [-5.4, 0.43, 41.86], [-6.82, 2.71, 41.3], [-5.4, 1.78, 40.4], [-6.82, 0.91, 39.48], [-5.4, 3.19, 38.9], [-6.82, 4.07, 38.03], [-5.4, 0.55, 37.15], [-6.82, 2.95, 36.5], [-5.39, 1.75, 35.77], [-6.82, 1.25, 34.7]], "relaxed_positions_A": [[-4.74, 2.82, 7.37], [-6.63, 4.54, 7.58], [-4.73, 2.26, 9.84], [-6.63, 0.55, 10.05], [-4.73, 4.04, 12.88], [-6.62, 2.34, 13.15], [-4.73, 0.05, 15.38], [-6.62, 1.75, 15.65], [-4.73, 2.82, 18.33], [-6.62, 4.52, 18.6], [-4.73, 2.23, 20.83], [-6.62, 0.53, 21.1], [-4.73, 4.04, 23.79], [-6.62, 2.34, 24.05], [-4.73, 0.05, 26.28], [-6.62, 1.75, 26.55], [-4.75, 2.87, 29.34], [-6.64, 0.02, 29.51], [-4.75, 2.31, 31.82], [-6.64, 0.57, 32.02], [-0.95, 2.82, 7.37], [-2.84, 4.54, 7.58], [-0.95, 2.26, 9.84], [-2.84, 0.55, 10.05], [-0.95, 4.04, 12.88], [-2.84, 2.34, 13.15], [-0.95, 0.05, 15.38], [-2.84, 1.75, 15.65], [-0.95, 2.82, 18.33], [-2.84, 4.52, 18.6], [-0.95, 2.23, 20.83], [-2.84, 0.53, 21.1], [-0.95, 4.04, 23.79], [-2.84, 2.34, 24.05], [-0.95, 0.05, 26.28], [-2.84, 1.75, 26.55], [-0.96, 2.88, 29.33], [-2.86, 0.02, 29.52], [-0.96, 2.31, 31.81], [-2.85, 0.58, 32.02], [-8.52, 2.82, 7.37], [-10.41, 4.54, 7.58], [-8.52, 2.26, 9.84], [-10.41, 0.55, 10.05], [-8.52, 4.04, 12.88], [-10.41, 2.34, 13.15], [-8.52, 0.05, 15.38], [-10.41, 1.75, 15.65], [-8.52, 2.82, 18.33], [-10.41, 4.52, 18.6], [-8.52, 2.23, 20.83], [-10.41, 0.53, 21.1], [-8.52, 4.04, 23.79], [-10.41, 2.34, 24.05], [-8.52, 0.05, 26.28], [-10.41, 1.75, 26.55], [-8.53, 2.87, 29.34], [-10.42, 0.02, 29.52], [-8.53, 2.3, 31.83], [-10.43, 0.58, 32.02], [-8.24, 3.51, 53.12], [-9.66, 4.03, 52.11], [-8.24, 0.67, 51.35], [-9.66, 2.84, 50.69], [-8.24, 1.78, 49.85], [-9.66, 0.92, 48.95], [-8.24, 3.2, 48.37], [-9.66, 4.09, 47.47], [-8.24, 0.45, 46.57], [-9.66, 2.73, 46.01], [-8.24, 1.8, 45.11], [-9.66, 0.88, 44.22], [-8.24, 3.16, 43.66], [-9.66, 4.09, 42.76], [-8.24, 0.45, 41.87], [-9.66, 2.73, 41.31], [-8.24, 1.8, 40.41], [-9.66, 0.9, 39.51], [-8.24, 3.19, 38.92], [-9.66, 4.08, 38.04], [-8.24, 0.57, 37.18], [-9.66, 2.95, 36.52], [-8.24, 1.76, 35.77], [-9.67, 1.22, 34.75], [-11.08, 3.51, 53.12], [-1.14, 4.03, 52.11], [-11.08, 0.67, 51.35], [-1.14, 2.84, 50.69], [-11.08, 1.78, 49.85], [-1.14, 0.92, 48.95], [-11.08, 3.2, 48.37], [-1.14, 4.09, 47.47], [-11.08, 0.45, 46.57], [-1.14, 2.73, 46.01], [-11.08, 1.8, 45.11], [-1.14, 0.88, 44.22], [-11.08, 3.16, 43.66], [-1.14, 4.09, 42.76], [-11.08, 0.45, 41.87], [-1.14, 2.73, 41.31], [-11.08, 1.8, 40.41], [-1.14, 0.89, 39.52], [-11.08, 3.18, 38.92], [-1.14, 4.07, 38.05], [-11.08, 0.57, 37.2], [-1.14, 2.96, 36.51], [-11.08, 1.75, 35.79], [-1.14, 1.18, 34.78], [-2.56, 3.51, 53.12], [-3.98, 4.03, 52.11], [-2.56, 0.67, 51.35], [-3.98, 2.84, 50.69], [-2.57, 1.78, 49.85], [-3.98, 0.92, 48.95], [-2.56, 3.2, 48.37], [-3.98, 4.09, 47.47], [-2.56, 0.45, 46.57], [-3.98, 2.73, 46.01], [-2.56, 1.8, 45.11], [-3.98, 0.88, 44.22], [-2.56, 3.16, 43.66], [-3.98, 4.09, 42.76], [-2.56, 0.45, 41.87], [-3.98, 2.73, 41.31], [-2.56, 1.8, 40.41], [-3.98, 0.9, 39.51], [-2.56, 3.18, 38.92], [-3.98, 4.08, 38.04], [-2.56, 0.57, 37.2], [-3.98, 2.95, 36.52], [-2.56, 1.75, 35.79], [-3.97, 1.2, 34.76], [-5.4, 3.51, 53.12], [-6.82, 4.03, 52.11], [-5.4, 0.67, 51.35], [-6.82, 2.84, 50.69], [-5.41, 1.78, 49.85], [-6.82, 0.92, 48.95], [-5.4, 3.2, 48.37], [-6.82, 4.09, 47.47], [-5.4, 0.45, 46.57], [-6.82, 2.73, 46.01], [-5.4, 1.8, 45.11], [-6.82, 0.88, 44.22], [-5.4, 3.16, 43.66], [-6.82, 4.09, 42.76], [-5.4, 0.45, 41.87], [-6.82, 2.73, 41.31], [-5.4, 1.8, 40.41], [-6.82, 0.9, 39.51], [-5.4, 3.18, 38.92], [-6.82, 4.08, 38.04], [-5.4, 0.57, 37.19], [-6.82, 2.95, 36.52], [-5.39, 1.76, 35.78], [-6.82, 1.25, 34.72]], "largest_force_eV_per_A": 0.017}, "notes_on_the_results": {"warnings": ["In the slab of TiO₂, the elements' potentials have shifted from the bulk's by amounts that differ by 0.31 eV, and their mean places its edges.", "In r²SCAN's narrower gaps the two crystals' bands overlap, so charge that passes between them may make the offsets too small.", "The calculated cell of GeSe differs in shape from its measured one by over 5%, so the fit and the strains may not be the real crystal's."]}, "run_times": ["structure search with the learned potential PET-MAD and D3 (156 atoms): 199 s on 16 vCPUs (Intel Xeon).", "r²SCAN+rVV10 potentials and edges of a bulk crystal in our DFT code, 2 runs (6 to 8 atoms): 4 to 7 s each on 16 vCPUs (AMD EPYC).", "HSE06 band edges of a bulk crystal in our DFT code, 2 runs (6 to 8 atoms): 6 to 10 s each on 16 vCPUs (AMD EPYC).", "r²SCAN+rVV10 relaxation of a slab in our DFT code, 3 runs (60 to 156 atoms): 53 to 837 s each on 16 vCPUs (AMD EPYC, Intel Xeon).", "r²SCAN+rVV10 single point of a slab in our DFT code, 3 runs (60 to 156 atoms): 62 to 250 s each on 16 vCPUs (AMD EPYC)."]}